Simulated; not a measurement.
{"material": "amorphous Al₄₀Ta₃₅Hf₂₅ oxide", "family": "amorphous high-κ oxides", "design": {"base": "Al", "second": "Hf", "second_percent": 25, "third": "Ta", "third_percent": 35, "fourth": null, "fourth_percent": 0, "nitrogen": 0}, "nominal_atomic_percent": {"Al": 13.45, "Hf": 8.4, "O": 66.39, "Ta": 11.76}, "method": "One cell of this glass, which learned potentials quenched from the melt and DFT then relaxed. One cell's values scatter about the glass's. Springs kept the hot anions from pairing. So fast a quench leaves more disorder than a real glass has, and the composition may really crystallise or unmix. VASP then calculated the cells in r²SCAN+rVV10 at one k-point, without spin. A cell counts as relaxed if no force is over 0.15 eV/Å. A learned potential proposes how the ions follow a strain or a field, and directions in which it slides are pinned. That can leave one cell's modulus a fifth too high. The moduli are Voigt's averages, an upper bound. Neighbours are counted within 1.32 times the cation's usual distance to its three nearest anions, and their means are over the cations. The mean bond length averages each kind of bond's median. The formation energy is from the elements' crystals and molecules, whose runs had their own cutoff and k-meshes, with no correction. The electrons' responses are plain r²SCAN's. The spectrum is of independent electrons on a finer mesh, with the empty bands raised by HSE06's shift. Tauc's line is fitted where α is 30,000 to 200,000 per cm, and no gap is given where it ends well below the cells' lowest transitions. The index is at 633 nm, from ε∞ in a finite field, with that spectrum's dispersion.", "check_against_measurements": {"summary": "Against measurements on dense films and bulk glasses of oxides and oxynitrides, this method's mean error, and its root-mean-square error in a change, were: density 1% low and 5% (45 cases); Young's modulus 18% low and 21% (29 cases); index 1% high and 3% (34 cases); dielectric constant κ 3% low and 37% (76 cases); Tauc gap 13% low and 23% (31 cases, and 1 with no value). Over amorphous materials of all sorts, they were 1% high and 2% for 50 bond lengths, and 1% high and 13% for 53 coordination numbers. No formation energy or thermal conductivity was compared.", "properties": {"density": {"bar": "met", "least_change_taken_as_resolved": "12%"}, "Young's modulus": {"bar": "missed, with an error in a change of 21% (23% among films), against a bar of 11% and 64% for predicting no change", "least_change_taken_as_resolved": "26%"}, "refractive index": {"bar": "missed, with an error in a change of 4.1% among films, against a bar of 3.5% and 19% for predicting no change", "least_change_taken_as_resolved": "7%"}, "dielectric constant κ": {"bar": "missed, with an error in a change of 37% (45% among films), against a bar of 15% and 90% for predicting no change", "least_change_taken_as_resolved": "57%"}, "Tauc gap": {"bar": "missed, with an error in a change of 23%, against a bar of 9% and 39% for predicting no change", "least_change_taken_as_resolved": "26%"}, "mean bond length": {"bar": "missed, with an error in a change of 2.7% among films, against a bar of 2% and 22% for predicting no change", "least_change_taken_as_resolved": "4%"}, "mean coordination number": {"bar": "missed, with an error in a change of 13% (15% among films), against a bar of 10% and 69% for predicting no change", "least_change_taken_as_resolved": "17%"}}}, "atoms_in_the_cell": {"Al": 14, "Hf": 8, "O": 67, "Ta": 12}, "density_g_per_cm3": 6.62, "youngs_modulus_gpa": 107.153, "mean_coordination": 5.441, "mean_bond_length_angstrom": 1.962, "formation_energy_ev_per_atom": -3.242, "static_dielectric_constant": 13.12, "refractive_index": 1.927, "tauc_gap_ev": 5.168, "bulk_modulus_gpa": 94.026, "shear_modulus_gpa": 40.896, "electronic_dielectric_constant": 3.604, "hse06_gap_between_levels_at_gamma_ev": 4.963, "failures": [], "structure_from_the_learned_potential": {"cubic_cell_side_angstrom": 10.854, "positions_angstrom": {"Al": [[9.637, 7.704, 0.775], [6.547, 10.451, 10.615], [8.257, 8.501, 8.905], [8.206, 5.156, 1.325], [6.485, 0.596, 2.496], [5.842, 3.594, 3.07], [0.723, 0.804, 8.346], [10.474, 3.285, 1.923], [0.034, 8.837, 8.758], [0.407, 8.127, 2.859], [9.152, 4.353, 6.812], [4.406, 7.788, 3.501], [6.657, 2.26, 10.643], [0.687, 0.334, 2.477]], "Hf": [[1.636, 4.442, 7.587], [2.519, 2.9, 2.258], [5.004, 5.646, 5.873], [4.164, 1.697, 8.683], [8.247, 4.95, 4.239], [1.932, 9.551, 5.341], [4.597, 7.723, 10.741], [4.658, 1.255, 5.238]], "O": [[6.984, 9.178, 7.863], [2.748, 0.57, 5.831], [5.952, 2.992, 1.251], [4.917, 10.782, 2.032], [7.339, 0.821, 0.919], [4.343, 8.11, 8.79], [9.626, 8.286, 7.549], [9.049, 3.524, 5.297], [9.519, 2.588, 0.638], [1.741, 4.529, 3.257], [8.151, 10.112, 9.942], [0.438, 6.218, 5.912], [9.665, 8.704, 2.267], [1.582, 8.3, 9.399], [9.433, 4.512, 2.519], [8.111, 1.986, 9.6], [5.591, 7.492, 6.01], [5.573, 0.935, 10.011], [7.016, 4.812, 2.57], [10.312, 0.246, 1.226], [0.496, 1.524, 6.758], [0.418, 7.022, 1.205], [3.449, 9.289, 3.92], [7.746, 4.332, 10.66], [3.841, 6.294, 4.266], [7.461, 10.143, 3.079], [5.487, 5.241, 7.746], [7.497, 6.878, 9.034], [1.12, 9.764, 7.398], [2.684, 3.054, 8.325], [10.527, 10.522, 9.268], [4.227, 4.091, 2.429], [10.467, 4.096, 7.948], [3.101, 5.648, 0.465], [3.389, 9.582, 10.759], [1.593, 7.158, 3.67], [3.883, 7.999, 1.81], [1.059, 3.858, 0.997], [0.791, 0.187, 4.28], [1.474, 5.638, 9.192], [1.27, 3.742, 5.608], [0.516, 2.212, 3.028], [8.204, 6.894, 1.309], [2.339, 0.84, 1.866], [8.062, 4.134, 8.213], [9.721, 8.118, 9.967], [6.171, 7.667, 3.327], [5.983, 1.874, 3.676], [9.179, 6.736, 3.918], [5.525, 5.849, 10.635], [8.245, 8.633, 5.137], [10.651, 1.999, 9.435], [4.935, 2.165, 6.892], [3.108, 2.277, 4.162], [6.102, 8.839, 0.15], [3.302, 2.862, 0.264], [6.155, 4.42, 4.777], [5.467, 3.42, 9.673], [10.127, 5.069, 10.561], [8.56, 5.91, 6.198], [3.268, 8.78, 6.682], [2.374, 0.52, 8.969], [5.552, 10.372, 5.564], [1.363, 9.489, 2.247], [3.032, 5.378, 6.402], [4.495, 10.561, 8.055], [0.113, 8.648, 4.815]], "Ta": [[2.827, 9.445, 8.553], [9.437, 3.55, 9.632], [3.277, 9.929, 1.764], [7.907, 8.367, 3.301], [4.549, 4.185, 0.46], [1.198, 5.598, 0.16], [5.4, 9.129, 6.967], [9.72, 7.506, 5.768], [1.937, 5.647, 4.677], [6.697, 5.255, 9.118], [1.354, 1.856, 5.15], [9.405, 0.699, 10.543]]}}, "structure_relaxed_by_dft": {"cubic_cell_side_angstrom": 10.819, "positions_angstrom": {"Al": [[9.625, 7.702, 0.794], [6.504, 10.388, 10.644], [8.228, 8.465, 8.937], [8.307, 5.126, 1.251], [6.483, 0.621, 2.466], [5.855, 3.571, 3.029], [0.734, 0.976, 8.436], [10.422, 3.237, 1.947], [0.041, 8.828, 8.694], [0.373, 8.126, 2.919], [9.092, 4.304, 6.779], [4.393, 7.768, 3.44], [6.655, 2.267, 10.585], [0.725, 0.352, 2.508]], "Hf": [[1.613, 4.422, 7.569], [2.51, 2.953, 2.294], [5.015, 5.609, 5.829], [4.157, 1.64, 8.645], [8.258, 4.924, 4.182], [1.902, 9.418, 5.207], [4.506, 7.701, 10.65], [4.639, 1.217, 5.221]], "O": [[6.964, 9.154, 7.903], [2.749, 0.518, 5.781], [5.882, 2.904, 1.239], [4.991, 10.744, 1.847], [7.381, 0.831, 0.901], [4.312, 8.053, 8.672], [9.539, 8.286, 7.548], [9.018, 3.483, 5.26], [9.396, 2.59, 0.693], [1.732, 4.676, 3.214], [8.142, 10.039, 9.998], [0.427, 6.254, 5.913], [9.623, 8.725, 2.252], [1.59, 8.278, 9.367], [9.492, 4.538, 2.539], [8.122, 1.969, 9.537], [5.66, 7.425, 6.006], [5.596, 0.912, 9.954], [7.089, 4.701, 2.485], [10.35, 0.286, 1.229], [0.509, 1.516, 6.795], [0.417, 7.0, 1.322], [3.567, 9.354, 3.823], [7.643, 4.249, 10.619], [3.853, 6.291, 4.261], [7.408, 10.096, 3.04], [5.423, 5.202, 7.712], [7.499, 6.827, 9.027], [1.126, 9.517, 7.237], [2.63, 3.002, 8.296], [10.492, 10.545, 9.167], [4.238, 4.117, 2.427], [10.404, 4.065, 7.935], [3.044, 5.611, 0.486], [3.374, 9.553, 10.707], [1.697, 7.397, 3.879], [3.842, 7.953, 1.767], [1.014, 3.808, 0.997], [0.766, 0.187, 4.301], [1.359, 5.566, 9.221], [1.261, 3.752, 5.592], [0.543, 2.234, 3.069], [8.193, 6.876, 1.321], [2.379, 0.872, 1.931], [8.012, 4.105, 8.181], [9.742, 8.095, 9.949], [6.141, 7.585, 3.269], [5.949, 1.855, 3.658], [9.175, 6.741, 3.889], [5.445, 5.828, 10.569], [8.107, 8.556, 5.131], [10.678, 2.073, 9.549], [4.9, 2.158, 6.865], [3.102, 2.342, 4.198], [6.069, 8.741, 0.08], [3.237, 2.861, 0.292], [6.165, 4.416, 4.707], [5.426, 3.381, 9.628], [9.942, 5.092, 10.678], [8.525, 5.868, 6.165], [3.326, 8.741, 6.519], [2.358, 0.468, 8.875], [5.614, 10.347, 5.543], [1.376, 9.476, 2.306], [3.025, 5.365, 6.391], [4.473, 10.502, 7.996], [10.782, 8.673, 4.761]], "Ta": [[2.797, 9.369, 8.381], [9.378, 3.557, 9.621], [3.297, 9.92, 1.745], [7.862, 8.318, 3.255], [4.53, 4.149, 0.454], [1.159, 5.569, 0.235], [5.433, 9.079, 6.919], [9.617, 7.511, 5.774], [1.941, 5.705, 4.715], [6.638, 5.229, 9.079], [1.363, 1.835, 5.173], [9.368, 0.69, 10.546]]}}, "run_times": ["melt and quench on the learned potential PET-MAD-S 1.6 (with VASP's single points, to correct its pressure), 6 runs (96 to 104 atoms): 4,913 to 7,340 s each on 4 vCPUs (AMD EPYC).", "r²SCAN+rVV10 relaxation in VASP, 6 runs (96 to 104 atoms): 397 to 1,496 s each on 16 vCPUs (AMD EPYC, Intel Xeon).", "r²SCAN response to a field in VASP, 4 runs (98 to 104 atoms): 1,043 to 2,300 s each on 16 vCPUs (AMD EPYC, Intel Xeon).", "r²SCAN+rVV10 force constants in VASP, 4 runs (98 to 104 atoms): 430 to 864 s each on 16 vCPUs (AMD EPYC, Intel Xeon).", "r²SCAN+rVV10 elastic constants in VASP, 6 runs (96 to 104 atoms): 739 to 1,585 s each on 16 vCPUs (AMD EPYC, Intel Xeon).", "HSE06 levels in VASP, 4 runs (98 to 104 atoms): 124 to 201 s each on 16 vCPUs (AMD EPYC, Intel Xeon).", "r²SCAN optical spectrum in VASP, 4 runs (98 to 104 atoms): 492 to 1,005 s each on 16 vCPUs (AMD EPYC, Intel Xeon)."]}